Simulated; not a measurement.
{"fragment": "cyclo[C(CH(CH3)2)CH(O)CHC(CH2)CHCH]", "formula": "C10H13O", "face": "Ru(0001)", "about": "Part of a network of reactions for the thermal atomic layer deposition of Ru on itself. The slab was cut from the crystal at rev-vdW-DF2's lattice (a = 2.711, c = 4.276 Å), and is 6.4 Å thick, with its lowest 50% of atoms held. In rev-vdW-DF2's tests of this slab with Cl, CO and an adatom, a finer k-mesh than the energies' moved an energy of adsorption by up to 0.01 eV (0.5%), a wider cell (where the site was the same) by 0.01 eV (0.6%), and more held layers by 0.07 eV (3.3%), where the percentages are of those energies' mean size.", "method": "Plane-wave PAW DFT. rev-vdW-DF2 made the structures and vibrations, from starts that learned potentials proposed, and r²SCAN+rVV10, optB88-vdW and RPBE are single points on those structures. optB88-vdW is close kin to rev-vdW-DF2, so their agreement shows little, and RPBE has no dispersion, so it binds large fragments too weakly. A star marks what is adsorbed. Each fragment is alone in its cell on a clean face, where a film that grows is crowded and rough. Energies are electronic, with no zero-point energy unless they say so. The slab is Ru100, with its lowest 50 atoms held, in a cell of 1.59 nm² by 25 Å, with a dipole correction. Its k-mesh is 2×2 shifted for structures and 3×3 shifted for energies, which are extrapolated from a Gaussian smearing of 0.2 eV. Each energy had a search for lower electronic states. rev-vdW-DF2's also tested for a magnet, and the other methods have spin only where it found one. Free molecules and solids were relaxed in rev-vdW-DF2 too, in cells and meshes of their own, and each method has one cutoff for them and the slab. Atoms count as bonded within 1.22 times the sum of their covalent radii plus 0.1 Å, and hollows of different stacking aren't told apart. Wavenumbers are with the slab held still, so by the reduced mass the stretch of a bond to one of its atoms is too low, by up to about half where that atom is much the lighter.", "search": "The learned potential PET-MAD relaxed 112 starts, which were made by docking it at random sites. It then tried 96 changes to the lowest. Another learned potential relaxed 144 more starts. DFT relaxed 4 of the proposed structures.", "known_errors": ["Against 9 binding energies of H, O and small molecules on Ru, Rh and Ir, derived from measurements, the mean absolute error was 0.33 eV (29% of the mean size) in rev-vdW-DF2, 0.49 (43%) in r²SCAN+rVV10, 0.33 (29%) in optB88-vdW and 0.29 (25%) in RPBE. In rev-vdW-DF2, all of them were too strong. RPBE's error is mostly that of NH₃ and two alkanes, which it binds too weakly or not at all. In rev-vdW-DF2, 7 differences between them of over 0.2 eV (0.61 on average) were 25% off, and 100% had the right sign. So rev-vdW-DF2 missed our pass mark (0.2 eV and 25%, with differences under 50% off and 85% right in sign). Trends between faces are barely tested. No measured case had a halogen, a precursor or a large ligand, or was on Mo or a compound.", "A random 75 early fragments were searched again, about three times as hard and from another seed. In rev-vdW-DF2 that found a state over 0.1 eV lower (3% of a mean formation energy) in 6 of them, by at most 0.8 eV. The larger ones among them had had about 50 to 65 starts on PET-MAD, where later ones have 112."], "first_starts_that_became_something_else_on_PET-MAD": {"cyclo[C(CH(CH3)2)C(O)CHC(CH2)CHCH]* + H*": 22, "[CH2][C]1[CH][CH][C]2([CH]([CH3])[CH3])[O][CH]2[CH]1*": 5, "[CH2][C]1[CH][CH][C]([CH]([CH3])[CH3])[CH]2[O][CH]12*": 3, "cyclo[C(CH(CH3)2)C(O)CH2C(CH2)CHCH]*": 2, "others": 11}, "formation_energy_eV": {"reaction": "10 CH4(g) + H2O(g) → cyclo[C(CH(CH3)2)CH(O)CHC(CH2)CHCH]* + 14.5 H2(g)", "rev-vdW-DF2": 6.65, "r²SCAN+rVV10": 7.49, "optB88-vdW": 6.73, "RPBE": 11.04, "range": "4.39 eV, 55% of their mean size (0.84 eV without RPBE)", "signs": "agree"}, "in_rev-vdW-DF2": {"bonded": "C to 1 Ru (×5); O to 1 Ru", "bonds_to_the_slab_Å": {"C1–Ru(s)": [2.18], "C5–Ru(s)": [2.14], "C7–Ru(s)": [2.4], "C9–Ru(s)": [2.17], "O22–Ru(s)": [1.97], "C23–Ru(s)": [2.15]}, "own_bonds_Å": {"C1–C4": 1.45, "C4–C5": 1.45, "C5–C7": 1.45, "C7–C9": 1.44, "C9–C10": 1.54, "C10–C12": 1.54, "C10–C16": 1.52, "C9–C20": 1.54, "C20–O22": 1.42, "C4–C23": 1.45, "C20–C23": 1.53}, "bader_charge_e": -0.91, "bader_charges_e": {"C1": -0.15, "C4": -0.06, "C5": -0.12, "C7": -0.14, "C9": -0.11, "C10": 0.07, "C12": 0.02, "C16": 0.03, "C20": 0.53, "O22": -0.94, "C23": -0.14}, "work_function_eV": {"clean": 5.29, "with_it": 4.53}, "d_band_centre_of_the_bonded_atoms_when_clean_eV": -1.46, "largest_move_of_a_slab_atom_Å": 0.07, "wavenumbers_cm-1": "66 79 117 120 144 190 209 217 243 308 331 342 352 400 408 434 448 467 490 520 572 604 619 670 690 766 775 830 850 876 886 904 921 934 942 960 989 1034 1047 1069 1094 1145 1166 1201 1229 1249 1255 1260 1291 1326 1340 1350 1367 1370 1385 1407 1418 1441 1445 2684 2727 2794 2889 2940 2965 2975 2981 3003 3014 3024 3036 3050", "poses_and_their_eV_above_it_on_the_structures_mesh": [["C to 1 Ru (×5); O to 1 Ru", 0.0], ["C to 1 Ru (×5); O to 1 Ru", 0.06], ["C to 1 Ru (×5); O to 1 Ru", 0.08], ["C to 1 Ru (×5); H to 1 Ru; O to 1 Ru", 0.08]], "structure_Å": "C1 0.00 0.00 2.21; H2 0.90 -0.47 2.63; H3 -0.93 -0.42 2.62; C4 0.04 1.45 2.14; C5 -1.20 2.20 2.12; H6 -2.09 1.75 2.59; C7 -1.14 3.65 2.05; H8 -2.08 4.18 2.28; C9 0.07 4.42 2.22; C10 -0.13 5.75 2.96; H11 -0.94 6.30 2.41; C12 -0.64 5.51 4.39; H13 0.11 4.96 4.99; H14 -0.82 6.47 4.90; H15 -1.58 4.94 4.40; C16 1.09 6.65 3.01; H17 1.91 6.20 3.59; H18 1.57 6.86 2.01; H19 0.84 7.64 3.43; C20 1.35 3.64 2.57; H21 1.49 3.68 3.67; O22 2.51 4.26 2.02; C23 1.29 2.18 2.13; H24 2.15 1.61 2.51; Ru(s) -0.06 -0.27 0.05; Ru(s) -1.45 2.09 0.00; Ru(s) -0.09 4.47 0.05; Ru(s) 2.62 4.42 0.06; Ru(s) 1.30 2.08 -0.02"}, "run_times": ["a search for a fragment's poses with the learned potential PET-MAD (124 atoms): 1,268 s on 16 vCPUs (AMD EPYC).", "relaxations with a learned potential, and not DFT (124 atoms): 29 s on one shared H100.", "rev-vdW-DF2 relaxation of a slab, 5 runs (100 to 124 atoms): 82 to 785 s each on 16 vCPUs (AMD EPYC).", "rev-vdW-DF2 single point on a slab, with a search for lower electronic states, 2 runs (100 atoms): 47 to 779 s each on 16 vCPUs (AMD EPYC).", "r²SCAN+rVV10 single point on a slab, with a search for lower electronic states, 2 runs (100 to 124 atoms): 266 to 540 s each on 16 vCPUs (AMD EPYC).", "optB88-vdW single point on a slab, with a search for lower electronic states, 2 runs (100 to 124 atoms): 78 to 155 s each on 16 vCPUs (AMD EPYC).", "RPBE single point on a slab, with a search for lower electronic states, 2 runs (100 to 124 atoms): 54 to 85 s each on 16 vCPUs (AMD EPYC).", "a run of the DFT code that needed more memory (124 atoms): 1,343 s on 16 vCPUs (AMD EPYC).", "rev-vdW-DF2 single point on a slab, with a search for lower electronic states (124 atoms): 470 s on 32 vCPUs (AMD EPYC).", "rev-vdW-DF2 force constants of an adsorbate by finite differences in the DFT code, 4 runs (124 atoms): 1,656 to 2,037 s each on 16 vCPUs (AMD EPYC)."]}